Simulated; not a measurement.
{"material": "rutile TiO₂ with 1 B for Ti and 1 F for O in 8 formula units, in the lowest arrangement found, stress-free", "wanted": "its energy against competing phases", "series": ["rutile TiO₂ with 1 M for Ti and 1 F for O in 8 formula units, in the lowest arrangement found, stress-free: M changes", "rutile TiO₂ with 1 B for Ti in 8 formula units, made neutral, in the lowest arrangement found, stress-free: what makes it neutral changes", "rutile TiO₂ with n times 1 B for Ti and 1 F for O, in the lowest arrangement found, stress-free: the share changes"], "method": "Plane-wave PAW DFT in VASP 6.6.1 (a patched build, r10), at 0 K and without spin, in a neutral periodic cell, Ti₇BO₁₅F. It has a cutoff of 600 eV, mostly the GW potentials, a correction for Pulay stress, and 16 k-points, moved a quarter of a step off Γ. The learned potential PET-MAD relaxed all 5 distinct arrangements of the added and missing atoms. It then searched for distortions from 184 shaken starts, and PBEsol relaxed its lowest 4 minima and went on from the lowest. The arrangements had two searches, of which the second and longer favoured symmetric ones, and replaced the first only if PBEsol put it 3 meV per formula unit lower. Each functional relaxed the atoms and the lattice itself, and went on downhill wherever a vibration at Γ was unstable, alone or with a strain, whose stiffness was taken from the learned potential. So only distortions with this cell's period were tried. Each other phase has its own search and relaxations, in a cell and on a k-mesh of its own. The α-PbO₂-type cell had no test of its vibrations in DFT. HSE06's energies are for the r²SCAN+rVV10 structures, as PBEsol's on a fine k-mesh plus the hybrid's change from it on a coarse one.", "definitions": "A formula unit is that of the undoped host, TiO₂, with its share of any added or missing atoms. Energies have no zero-point or thermal part, and no surfaces. A cell's framework is the bonds of the cations on Ti's sites, up to 1.3 times each one's mean length. The cell counts as its phase while it keeps most of the ideal framework's bonds, gains few others, and keeps roughly its shape, so it may be tilted, distorted, or rebuilt around a dopant. Coordinations are Hoppe's effective ones.", "known_errors": ["Against measurements, where the first method is judged by marks that were set beforehand.", "The enthalpy from undoped rutile to anatase, brookite and α-PbO₂-type TiO₂, in r²SCAN+rVV10, PBEsol, the LDA and HSE06: 3 changes are off by 169%, 287%, 240% and 305% of their mean size (mark 50%); the sign is right in 0, 0, 0 and 0 of 3 (mark 100%). That misses.", "Every method here puts undoped anatase, brookite and α-PbO₂-type TiO₂ below rutile, though all three are measured to lie above it.", "In four cases, finer k-meshes moved these energies by up to 1.5 meV per formula unit (6% of that difference), and HSE06's by up to 4 meV (1% of that one).", "A doped cell is one arrangement, and not an average over them. So the arrangement, and the cell's shape, can decide the sign of a change, and of a trend with the share.", "The learned potential slightly favours polar forms. Of the first 135 cells that were searched again from another seed, two ended lower, by 1 and 4 meV per formula unit. "], "the anatase phase's energy over the rutile one's, in meV per formula unit": {"r²SCAN+rVV10": 44.7, "PBEsol": -5.7, "LDA": 22.8, "HSE06": -27.5, "methods_agree_on_the_sign": "no"}, "the α-PbO₂-type phase's energy over the rutile one's, in meV per formula unit": {"r²SCAN+rVV10": 4.0, "PBEsol": 9.8, "LDA": 2.9, "HSE06": 22.8, "methods_agree_on_the_sign": "yes"}, "changes": {"from": "rutile TiO₂, stress-free", "the anatase phase's energy over the rutile one's, in meV per formula unit": {"r²SCAN+rVV10": 49.0, "PBEsol": 57.1, "LDA": 57.4, "HSE06": 63.8, "methods_agree_on_the_sign": "yes"}, "the α-PbO₂-type phase's energy over the rutile one's, in meV per formula unit": {"r²SCAN+rVV10": 30.6, "PBEsol": 32.2, "LDA": 31.4, "HSE06": 29.0, "methods_agree_on_the_sign": "yes"}}, "each_phase_in_r²SCAN+rVV10": {"rutile": {"space_group": "P1", "a_b_c_A": [4.574, 4.662, 2.915], "volume_per_formula_unit_A3": 31.08, "mean_bond_A_and_coordination": {"B": [1.389, 3.0], "Ti": [1.936, 5.6]}, "framework's_bonds": {"ideal": 48, "lost": 3, "new": 0}, "largest_shift_from_an_ideal_site_A": 1.12, "HSE06_gap_eV": 3.79}, "anatase": {"space_group": "P1", "a_b_c_A": [3.776, 3.79, 9.421], "volume_per_formula_unit_A3": 33.69, "mean_bond_A_and_coordination": {"B": [1.379, 3.0], "Ti": [1.934, 5.7]}, "framework's_bonds": {"ideal": 48, "lost": 3, "new": 0}, "largest_shift_from_an_ideal_site_A": 1.13, "HSE06_gap_eV": 3.78}, "α-PbO₂-type": {"space_group": "P1", "a_b_c_A": [4.581, 5.49, 4.86], "volume_per_formula_unit_A3": 30.55, "mean_bond_A_and_coordination": {"Ti": [1.93, 5.4], "B": [1.386, 3.0]}, "framework's_bonds": {"ideal": 48, "lost": 3, "new": 0}, "largest_shift_from_an_ideal_site_A": 1.12, "HSE06_gap_eV": 4.18}}, "run_times": ["a search with the learned potential PET-MAD, 3 runs (24 atoms): 77 to 115 s each on 16 vCPUs (Intel Xeon).", "a search with the learned potential PET-MAD, 3 runs (24 atoms): 146 to 151 s each on 32 vCPUs (AMD EPYC).", "PBEsol relaxation in VASP, 14 runs (24 atoms): 68 to 367 s each on 16 vCPUs (AMD EPYC, Intel Xeon).", "PBEsol forces on displaced atoms in VASP, 18 runs (24 atoms): 680 to 1,259 s each on 16 vCPUs (AMD EPYC, Intel Xeon).", "r²SCAN+rVV10 relaxation in VASP, 3 runs (24 atoms): 474 to 1,181 s each on 16 vCPUs (AMD EPYC, Intel Xeon).", "PBEsol permittivity and Born charges by perturbation theory in VASP, 3 runs (24 atoms): 398 to 1,254 s each on 16 vCPUs (AMD EPYC).", "r²SCAN+rVV10 forces on displaced atoms in VASP, 11 runs (24 atoms): 597 to 1,814 s each on 16 vCPUs (AMD EPYC, Intel Xeon).", "r²SCAN+rVV10 relaxation under constant forces in VASP, 2 runs (24 atoms): 1,290 to 1,574 s each on 16 vCPUs (AMD EPYC, Intel Xeon).", "r²SCAN+rVV10 levels on a fine mesh in VASP (24 atoms): 474 s on 16 vCPUs (AMD EPYC).", "PBEsol relaxation under constant forces in VASP, 2 runs (24 atoms): 238 to 339 s each on 16 vCPUs (AMD EPYC, Intel Xeon).", "PBEsol levels on a fine mesh in VASP, 4 runs (24 atoms): 187 to 587 s each on 16 vCPUs (AMD EPYC).", "LDA relaxation in VASP, 3 runs (24 atoms): 64 to 376 s each on 16 vCPUs (AMD EPYC, Intel Xeon).", "LDA forces on displaced atoms in VASP, 7 runs (24 atoms): 128 to 1,012 s each on 16 vCPUs (AMD EPYC, Intel Xeon).", "LDA permittivity and Born charges by perturbation theory in VASP (24 atoms): 876 s on 16 vCPUs (Intel Xeon).", "LDA relaxation under constant forces in VASP, 2 runs (24 atoms): 260 to 334 s each on 16 vCPUs (AMD EPYC).", "LDA levels on a fine mesh in VASP (24 atoms): 307 s on 16 vCPUs (AMD EPYC).", "HSE06 single point in VASP, 3 runs (24 atoms): 570 to 693 s each on 32 vCPUs (AMD EPYC, Intel Xeon).", "dielectric-dependent hybrid single point in VASP (24 atoms): 582 s on 32 vCPUs (AMD EPYC)."]}